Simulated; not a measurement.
{"formula": "C16H14N2OS2", "space_group": "C2", "property": "electric field gradients and quadrupole couplings", "method": {"name": "r²SCAN+rVV10", "program": "dft", "known_error": "In our tests on 74 crystals, 83 quadrupole couplings of various elements lay typically 10% from the measured ones, and within 25% four times in five, though small ones can be far off."}, "notes": ["The gradients are for atoms at rest. Vzz is the tensor's principal value of largest size. A coupling is the size of eQVzz/h, for the isotope's tabulated quadrupole moment Q (Stone, IAEA, INDC(NDS)-0833, 2021). A site's number counts its element's sites in the structure's order.", "Our tests had no ²H, and no ¹⁴N in a molecule. Where water or a CH₃, NH₃ or NH₄ group turns, a measured coupling is an average, and can be far smaller.", "The remaining notes are on the crystal's structure and ground state.", "In a crystal of molecules, the gap in r²SCAN+rVV10 was typically 35 to 45% narrower than by G₀W₀ in our tests."], "caution": "Some of these results are doubtful; see the notes after them.", "values": {"sites": {"C1": {"Vzz_1e21_V_per_m2": 0.75, "asymmetry": 0.42}, "C2": {"Vzz_1e21_V_per_m2": -3.4, "asymmetry": 0.03}, "C3": {"Vzz_1e21_V_per_m2": 3.78, "asymmetry": 0.18}, "C4": {"Vzz_1e21_V_per_m2": 2.83, "asymmetry": 0.15}, "C5": {"Vzz_1e21_V_per_m2": 1.74, "asymmetry": 0.5}, "C6": {"Vzz_1e21_V_per_m2": 2.6, "asymmetry": 0.21}, "C7": {"Vzz_1e21_V_per_m2": 3.64, "asymmetry": 0.1}, "C8": {"Vzz_1e21_V_per_m2": -3.21, "asymmetry": 0.03}, "C9": {"Vzz_1e21_V_per_m2": 3.87, "asymmetry": 0.2}, "C10": {"Vzz_1e21_V_per_m2": 3.54, "asymmetry": 0.12}, "C11": {"Vzz_1e21_V_per_m2": 2.08, "asymmetry": 0.54}, "C12": {"Vzz_1e21_V_per_m2": 3.2, "asymmetry": 0.08}, "C13": {"Vzz_1e21_V_per_m2": 1.22, "asymmetry": 0.05}, "C14": {"Vzz_1e21_V_per_m2": 4.5, "asymmetry": 0.21}, "C15": {"Vzz_1e21_V_per_m2": 3.3, "asymmetry": 0.1}, "C16": {"Vzz_1e21_V_per_m2": -2.24, "asymmetry": 0.6}, "H1": {"Vzz_1e21_V_per_m2": 2.78, "asymmetry": 0.03, "isotope": "2H", "quadrupole_coupling_size_MHz": 0.192, "highest_NQR_line_MHz": 0.146}, "H2": {"Vzz_1e21_V_per_m2": 2.73, "asymmetry": 0.03, "isotope": "2H", "quadrupole_coupling_size_MHz": 0.188, "highest_NQR_line_MHz": 0.143}, "H3": {"Vzz_1e21_V_per_m2": 2.87, "asymmetry": 0.06, "isotope": "2H", "quadrupole_coupling_size_MHz": 0.199, "highest_NQR_line_MHz": 0.152}, "H4": {"Vzz_1e21_V_per_m2": 2.82, "asymmetry": 0.04, "isotope": "2H", "quadrupole_coupling_size_MHz": 0.195, "highest_NQR_line_MHz": 0.148}, "H5": {"Vzz_1e21_V_per_m2": 2.89, "asymmetry": 0.07, "isotope": "2H", "quadrupole_coupling_size_MHz": 0.2, "highest_NQR_line_MHz": 0.153}, "H6": {"Vzz_1e21_V_per_m2": 2.71, "asymmetry": 0.07, "isotope": "2H", "quadrupole_coupling_size_MHz": 0.188, "highest_NQR_line_MHz": 0.144}, "H7": {"Vzz_1e21_V_per_m2": 2.89, "asymmetry": 0.03, "isotope": "2H", "quadrupole_coupling_size_MHz": 0.2, "highest_NQR_line_MHz": 0.151}, "H8": {"Vzz_1e21_V_per_m2": 2.67, "asymmetry": 0.05, "isotope": "2H", "quadrupole_coupling_size_MHz": 0.185, "highest_NQR_line_MHz": 0.141}, "H9": {"Vzz_1e21_V_per_m2": 2.7, "asymmetry": 0.06, "isotope": "2H", "quadrupole_coupling_size_MHz": 0.187, "highest_NQR_line_MHz": 0.143}, "H10": {"Vzz_1e21_V_per_m2": 2.78, "asymmetry": 0.06, "isotope": "2H", "quadrupole_coupling_size_MHz": 0.192, "highest_NQR_line_MHz": 0.147}, "H11": {"Vzz_1e21_V_per_m2": 2.8, "asymmetry": 0.05, "isotope": "2H", "quadrupole_coupling_size_MHz": 0.194, "highest_NQR_line_MHz": 0.147}, "H12": {"Vzz_1e21_V_per_m2": 2.75, "asymmetry": 0.03, "isotope": "2H", "quadrupole_coupling_size_MHz": 0.19, "highest_NQR_line_MHz": 0.144}, "H13": {"Vzz_1e21_V_per_m2": 2.77, "asymmetry": 0.04, "isotope": "2H", "quadrupole_coupling_size_MHz": 0.191, "highest_NQR_line_MHz": 0.146}, "H14": {"Vzz_1e21_V_per_m2": 2.82, "asymmetry": 0.06, "isotope": "2H", "quadrupole_coupling_size_MHz": 0.195, "highest_NQR_line_MHz": 0.149}, "O": {"Vzz_1e21_V_per_m2": -17.5, "asymmetry": 0.23, "isotope": "17O", "quadrupole_coupling_size_MHz": 10.8, "highest_NQR_line_MHz": 3.21}, "N1": {"Vzz_1e21_V_per_m2": -7.59, "asymmetry": 0.34, "Vzz_axis": "towards a neighbouring C", "isotope": "14N", "quadrupole_coupling_size_MHz": 3.75, "highest_NQR_line_MHz": 3.13}, "N2": {"Vzz_1e21_V_per_m2": -7.97, "asymmetry": 0.28, "Vzz_axis": "towards a neighbouring C", "isotope": "14N", "quadrupole_coupling_size_MHz": 3.94, "highest_NQR_line_MHz": 3.23}, "S1": {"Vzz_1e21_V_per_m2": -21.2, "asymmetry": 0.84, "isotope": "33S", "quadrupole_coupling_size_MHz": 35.5, "highest_NQR_line_MHz": 19.8}, "S2": {"Vzz_1e21_V_per_m2": -21.1, "asymmetry": 0.87, "isotope": "33S", "quadrupole_coupling_size_MHz": 35.4, "highest_NQR_line_MHz": 19.8}}}, "structure": {"cell": {"a": 15.82, "b": 10.487, "c": 9.698, "beta": 107.09}, "sites": [["C", "4c", -0.0101, 0, 0.2863], ["C", "4c", 0.0331, 0.4237, 0.6988], ["C", "4c", 0.0515, 0.9189, 0.233], ["C", "4c", 0.0678, 0.7915, 0.2756], ["C", "4c", 0.1021, 0.3365, 0.7593], ["C", "4c", 0.0948, 0.9696, 0.1386], ["C", "4c", 0.1251, 0.7175, 0.226], ["C", "4c", 0.1275, 0.2591, 0.6583], ["C", "4c", 0.1385, 0.3342, 0.9075], ["C", "4c", 0.1537, 0.8975, 0.0906], ["C", "4c", 0.1695, 0.7699, 0.1342], ["C", "4c", 0.1891, 0.6014, 0.6261], ["C", "4c", 0.2099, 0.2602, -0.0107], ["C", "4c", 0.2321, 0.6906, 0.0858], ["C", "4c", 0.2273, 0.3969, 0.3776], ["C", "4c", 0.2311, 0.2554, 0.1383], ["H", "4c", 0.0616, 0.0413, 0.8039], ["H", "4c", 0.0259, 0.0791, 0.3511], ["H", "4c", 0.0343, 0.7496, 0.3474], ["H", "4c", 0.0427, 0.9458, 0.6479], ["H", "4c", 0.0819, 0.0677, 0.1032], ["H", "4c", 0.1087, 0.3984, 0.9678], ["H", "4c", 0.1365, 0.6187, 0.2582], ["H", "4c", 0.1249, 0.5793, 0.5507], ["H", "4c", 0.1869, 0.9403, 0.0187], ["H", "4c", 0.2295, 0.6517, 0.5702], ["H", "4c", 0.1801, 0.4465, 0.4203], ["H", "4c", 0.2333, 0.9651, 0.6615], ["H", "4c", 0.2229, 0.5144, 0.6741], ["H", "4c", 0.232, 0.8352, 0.5391], ["O", "4c", 0.2401, 0.5756, 0.106], ["N", "4c", 0.0228, 0.4962, 0.3507], ["N", "4c", 0.1464, 0.1981, 0.5721], ["S", "4c", 0.166, 0.6962, 0.7661], ["S", "4c", 0.1573, 0.3095, 0.2265]], "relaxed_in": "r²SCAN+rVV10", "starting_structure": "a measured one from the Crystallography Open Database"}, "ground_state": {"method": "r²SCAN+rVV10", "program": "dft", "energy_above_hull_meV_per_atom": 270, "magnetic_order": "none"}, "notes_on_the_results": {"notes": ["By Löwdin's projections, N1's p orbital along the axis of Vzz holds 1.48 electrons, and the two across it 1.12 each on average; N2's p orbital along the axis of Vzz holds 1.49 electrons, and the two across it 1.10 each on average. These counts move charge from anions to cations, so they compare only between sites with like neighbours, and to about 0.03 electron. In our tests such counts followed large changes of a gradient, but not always those of about 10%.", "Where the asymmetry is near 1, Vzz's sign and axis say little.", "The remaining notes are on the crystal's structure and ground state.", "Its volume ends 7% smaller than in the measured structure from which it began. The calculation leaves out thermal and zero-point expansion."]}, "run_times": {"this_property": ["r²SCAN+rVV10 single point with electric field gradients (70 atoms, 60 k-points): 37 s on 16 vCPUs (AMD EPYC).", "r²SCAN+rVV10 single point (70 atoms, 60 k-points): 57 s on 16 vCPUs (AMD EPYC).", "Together these used 25 vCPU-minutes."]}}